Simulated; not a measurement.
{"formula": "Sc2Fe2Co15", "space_group": "R-3m", "property": "relaxed structure and formation energy", "method": {"name": "r²SCAN", "program": "dft", "known_error": "On magnetic metals in our tests, it missed measured formation enthalpies by 0.08 eV per atom and volumes by 2% on average. Its competing phases and elements may have used any of our builds. Put on one zero, their energies agreed within 0.13 meV per atom in nine of ten, but about one magnetic run in fifty ended in another state."}, "notes": ["A learned potential took the relaxation's first steps, and DFT finished it. No distortion of lower symmetry was looked for, except any that an order of spins or orbitals brings, so the crystal may be unstable against one.", "The hull is built from a list of measured and predicted phases of these elements, in the same method. Most of those were relaxed by a learned potential and then loosely by DFT, which in a few left the potential's cell as it was.", "In our tests the cohesive energies of 22 transition metals missed by 0.4 eV per atom on average, and a compound carries its elements' errors in proportion.", "The states at the Fermi level are averaged over about 0.1 eV.", "A label such as Co1 counts that element's sites, in the structure's order.", "The formation energy is relative to hcp Sc (ferromagnetic in r²SCAN, unlike the real metal; the moments lower that metal by about 40 meV per Sc atom), ferromagnetic bcc Fe and ferromagnetic fcc Co (lower in r²SCAN than its usual form).", "Our list of phases has no other structure of this formula, so none was compared.", "r²SCAN puts the magnetic metals Cr, Fe and Co too low in energy beside many of their compounds, so one that has been made can seem unstable, most of all where that element is among its competing phases. In our tests, the formation energies of CoSb, Co₂P, Zr₂Co, HfCo₂, FeGe, FeSi and Cr₃Si lay about 0.1 to 0.2 eV per atom above measured ones, but those of Pt's alloys with Cr or Fe (CrPt₃, FePt, FePt₃ and Fe₃Pt) lay about as far below.", "r²SCAN can give a metal moments that are too large, or that the real one lacks, and can choose the wrong order."], "values": {"formation_energy_eV_per_atom": -0.093, "energy_above_hull_meV_per_atom": 40, "cohesive_energy_eV_per_atom": 4.74, "band_gap_eV": 0.0, "states_at_fermi_level_per_eV_per_atom": 0.68, "unenhanced_sommerfeld_coefficient_mJ_per_K2_per_mol_of_atoms": 1.6, "density_g_per_cm3": 7.78, "volume_Å3_per_atom": 12.19, "magnetic_order": "ferromagnetic", "kind_of_order_is_decided_in_this_method": true, "net_moment_μB_per_formula_unit": 30.16, "dimensions_of_bonding": 3, "is_polar": false, "nearest_neighbours_Å": {"Co–Co": 2.34, "Fe–Fe": 2.38, "Sc–Co": 2.84}, "neighbours": {"Sc": "18 Co at 2.84 to 3.21 Å, 1 Fe at 2.98 Å and 1 Sc at 3.64 Å", "Fe": "1 Fe at 2.38 Å, 12 Co (3 at 2.50, 3 at 2.60 and 6 at 2.67 Å) and 1 Sc at 2.98 Å", "Co1": "8 Co (4 at 2.34 and 4 at 2.39 Å), 2 Fe at 2.50 Å and 2 Sc at 3.21 Å [icosahedron]", "Co2": "8 Co at 2.34 to 2.52 Å, 2 Fe at 2.67 Å and 2 Sc at 2.92 Å [distorted icosahedron]", "Co3": "8 Co at 2.36 to 2.52 Å, 1 Fe at 2.60 Å and 3 Sc (1 at 2.84, 1 at 3.08 and 1 at 3.11 Å) [distorted icosahedron]"}, "lowest_mixture_of_other_formulas": [{"formula": "Co", "share_of_atoms": 0.439}, {"formula": "ScCo2", "space_group": "Fd-3m", "share_of_atoms": 0.316, "formation_energy_eV_per_atom": -0.275, "structure_is_from": "the Materials Project"}, {"formula": "Fe3Co4", "space_group": "I4/mmm", "share_of_atoms": 0.246, "formation_energy_eV_per_atom": -0.189, "structure_is_from": "Alexandria"}], "energy_above_that_mixture_meV_per_atom": 40}, "structure": {"cell": {"a": 8.185, "c": 11.98}, "sites": [["Sc", "6c", 0, 0, 0.3479], ["Fe", "6c", 0, 0, 0.0994], ["Co", "9d", 0.5, 0, 0.5], ["Co", "18f", 0.2914, 0, 0], ["Co", "18h", 0.164, 0.836, 0.4835]], "relaxed_in": "r²SCAN", "before_relaxation": {"source": "a calculated one from the Alexandria database", "space_group": "R-3m", "cell": {"a": 8.195, "c": 12.006}, "sites": [["Sc", "6c", 0, 0, 0.3454], ["Fe", "6c", 0, 0, 0.0995], ["Co", "9d", 0.5, 0, 0.5], ["Co", "18f", 0.294, 0, 0], ["Co", "18h", 0.1647, 0.8353, 0.4841]]}}, "notes_on_the_results": {"notes": ["The relaxed crystal is itself among the listed phases, one from Alexandria."]}, "run_times": {"relaxation_and_ground_state": ["The learned potential PET-OMat, first guess at the structure, which DFT may not use (19 atoms): 10 s on 4 vCPUs (AMD EPYC).", "r²SCAN single point (19 atoms, 50 k-points, spin-polarised): 73 s on 4 vCPUs (Intel Xeon).", "r²SCAN single point (19 atoms, 200 k-points, spin-polarised, light settings): 44 s on 16 vCPUs (Intel Xeon).", "r²SCAN relaxation, 4 runs (spin-polarised): from 27 s (19 atoms, 175 k-points, 8 steps) to 2.1 min (19 atoms, 175 k-points, 7 steps) on 16 vCPUs, summing to 4.7 min.", "r²SCAN single point (19 atoms, 200 k-points, light settings): 33 s on 4 vCPUs (Intel Xeon).", "r²SCAN single point, 16 runs (spin-polarised): from 9 s to 7.6 min (both of those: 19 atoms, 200 k-points, light settings) on 16 vCPUs, summing to 15 min.", "r²SCAN single point with band energies (19 atoms, 500 k-points, bands at 110 k-points, spin-polarised): 62 s on 16 vCPUs (Intel Xeon).", "Together these used 5.8 vCPU-hours."]}}